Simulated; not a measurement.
{"formula": "Ni3Sb2S2", "space_group": "C2/m", "property": "relaxed structure and formation energy", "method": {"name": "r²SCAN", "program": "dft", "known_error": "On compounds other than oxides and halides in our tests, it missed measured formation enthalpies by 0.06 eV per atom and volumes by 1.6% on average. Its competing phases and elements may have used any of our builds. Put on one zero, their energies agreed within 0.13 meV per atom in nine of ten, but about one magnetic run in fifty ended in another state."}, "notes": ["A learned potential took the relaxation's first steps, and DFT finished it. No distortion of lower symmetry was looked for, except any that an order of spins or orbitals brings, so the crystal may be unstable against one.", "The values with spin–orbit coupling rest on a further run, with no atom moved. All the others leave it out.", "The hull is built from a list of measured and predicted phases of these elements, in the same method. Most of those were relaxed by a learned potential and then loosely by DFT, which in a few left the potential's cell as it was.", "In our tests the cohesive energies of 22 transition metals missed by 0.4 eV per atom on average, and a compound carries its elements' errors in proportion.", "The states at the Fermi level are averaged over about 0.1 eV.", "A label such as Ni1 counts that element's sites, in the structure's order."], "structure": {"cell": {"a": 10.921, "b": 7.88, "c": 7.752, "beta": 133.27}, "sites": [["Ni", "4e", 0.25, 0.25, 0], ["Ni", "4g", 0, 0.2154, 0], ["Ni", "4i", 0.4763, 0, 0.6945], ["Sb", "4i", 0.2489, 0, 0.2387], ["Sb", "4i", 0.2952, 0, 0.8075], ["S", "8j", 0.0197, 0.2227, 0.2995]], "relaxed_in": "r²SCAN", "before_relaxation": {"source": "a calculated one from the Open Quantum Materials Database", "space_group": "C2/m", "cell": {"a": 10.946, "b": 7.933, "c": 7.824, "beta": 133.79}, "sites": [["Ni", "4e", 0.25, 0.25, 0], ["Ni", "4g", 0, 0.2219, 0], ["Ni", "4i", 0.4757, 0, 0.6985], ["Sb", "4i", 0.2485, 0, 0.239], ["Sb", "4i", 0.2843, 0, 0.7971], ["S", "8j", 0.024, 0.2233, 0.3025]]}}, "values": {"formation_energy_eV_per_atom": -0.333, "energy_above_hull_meV_per_atom": 29, "cohesive_energy_eV_per_atom": 3.9, "band_gap_eV": 0.0, "states_at_fermi_level_per_eV_per_atom": 0.29, "unenhanced_sommerfeld_coefficient_mJ_per_K2_per_mol_of_atoms": 0.68, "density_g_per_cm3": 6.61, "volume_Å3_per_atom": 17.35, "magnetic_order": "none", "formation_energy_with_spin_orbit_eV_per_atom": -0.33, "band_gap_with_spin_orbit_eV": 0.0, "states_at_fermi_level_with_spin_orbit_per_eV_per_atom": 0.29, "dimensions_of_bonding": 3, "is_polar": false, "nearest_neighbours_Å": {"Ni–S": 2.18, "Ni–Sb": 2.57}, "neighbours": {"Ni1": "2 S at 2.18 Å (180° apart), 4 Sb at 2.71 Å and 2 Ni at 2.74 Å", "Ni2": "2 S at 2.18 Å (177° apart), 4 Sb (2 at 2.61 and 2 at 2.77 Å) and 2 Ni at 2.74 Å", "Ni3": "2 S at 2.19 Å (178° apart) and 4 Sb at 2.57 to 2.82 Å", "Sb1": "6 Ni at 2.57 to 2.71 Å", "Sb2": "6 Ni at 2.66 to 2.82 Å", "S": "3 Ni (2 at 2.18 and 1 at 2.19 Å)"}, "shortest_distances_of_other_pairs_Å": {"Sb–Sb": 3.26}, "lowest_mixture_of_other_formulas": [{"formula": "NiSbS", "space_group": "P2_13", "share_of_atoms": 0.429, "formation_energy_eV_per_atom": -0.35, "structure_is_from": "the Materials Project"}, {"formula": "NiS", "space_group": "P6_3/mmc", "share_of_atoms": 0.286, "formation_energy_eV_per_atom": -0.486}, {"formula": "NiSb", "space_group": "P6_3/mmc", "share_of_atoms": 0.286, "formation_energy_eV_per_atom": -0.255, "structure_is_from": "the Materials Project"}], "energy_above_that_mixture_meV_per_atom": 29}, "notes_on_the_results": {"notes": ["The formation energy is relative to ferromagnetic fcc Ni, rhombohedral Sb and orthorhombic S₈.", "Another structure of this formula, one built by analogy with a form of Ni₃Bi₂S₂, in space group I2_13, lies 6 meV per atom above the crystal.", "The relaxed crystal is itself among the listed phases, one built by analogy with a form of Ni₃Bi₂S₂.", "No lower state came from starting with parallel spins.", "Its electrons could fill whole bands, but these overlap the next by at least 1.48 eV."]}, "run_times": {"relaxation_and_ground_state": ["The learned potential PET-OMat, first guess at the structure, which DFT may not use (14 atoms): 14 s on 4 vCPUs (AMD EPYC).", "r²SCAN single point, 2 runs (14 atoms): 23 s (36 k-points, spin-polarised) and 31 s (150 k-points, light settings) on 4 vCPUs (Intel Xeon).", "r²SCAN single point, 3 runs (14 atoms): from 11 s to 26 s (both of those: 150 k-points, spin-polarised, light settings) on 16 vCPUs, summing to 50 s.", "r²SCAN relaxation (14 atoms, 180 k-points, 6 steps): 16 s on 16 vCPUs (AMD EPYC).", "r²SCAN single point with band energies (14 atoms, 192 k-points, bands at 234 k-points): 57 s on 16 vCPUs (Intel Xeon).", "r²SCAN single point with density of states (14 atoms, 100 k-points, 800-point k-mesh for the density of states): 11 s on 16 vCPUs (AMD EPYC).", "r²SCAN+SOC single point with density of states (14 atoms, 100 k-points, 800-point k-mesh for the density of states): 54 s on 16 vCPUs (AMD EPYC).", "Together these used 55 vCPU-minutes."]}}